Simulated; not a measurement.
{"formula": "Zr3CoAl3Sn2", "space_group": "P-62m", "property": "optical response and colour of a metal", "method": {"name": "r²SCAN", "program": "dft", "known_error": "In our tests on 21 metals, its reflectance near 633 nm missed the measured one by 4 percentage points in the median, but by 19 to 28 in copper, TiN and AuAl₂, and in an earlier test by 38 in VN."}, "notes": ["The spectrum is that of independent particles, without local fields or spin–orbit coupling. The free electrons' damping isn't calculated, but taken as 0.1 eV. The transitions between bands are smeared by 0.1 eV, and their lifetimes, which would smooth peaks and dips, are left out.", "A reflectance is a flat surface's at normal incidence, and the colour is that of its mirror reflection in daylight. They and ε are means over polarisations. The film is free-standing and has that mean ε, and the sunlight is AM1.5G. The sphere is far smaller than the wavelength, and a value for a range is a mean over photon energy.", "These are the figures of the magnetic order that is given, and can change much with that order. The plasma energy and colour can be far off if the moments are false.", "The lowest plasmon is taken as the first energy at which ε₁ rises through zero with an ε₂ under 2, or under 5 if that zero is sharp. The strongest peak of energy loss can lie far higher. Over 8 eV ε₁ often grazes zero, so the plasmon can be many eV wide, and another zero could have counted. Its energy hasn't been tested against measurement.", "The remaining notes are on the crystal's structure and ground state.", "r²SCAN puts the magnetic metals Cr, Fe and Co too low in energy beside many of their compounds, so one that has been made can seem unstable, most of all where that element is among its competing phases.", "r²SCAN can give a metal moments that are too large, or that the real one lacks, and can choose the wrong order."], "values": {"unscreened_plasma_energy_of_free_electrons_eV": 2.63, "least_unscreened_plasma_energy_over_polarisations_eV": 2.52, "polarisation_of_plasmon_and_onset": "none, as they are those of the mean ε", "lowest_plasmon_eV": 16.08, "interband_onset_eV": null, "reflectance_percent": {"450 nm": 49, "550 nm": 49, "633 nm": 53, "650 nm": 54}, "permittivity_at_633_nm": {"ε1": 4.1, "ε2": 22}, "interband_ε2": {"0.5 eV": 51, "0.75 eV": 26, "1 eV": 20, "1.25 eV": 20, "1.5 eV": 29, "2 eV": 21, "3 eV": 18, "5 eV": 13}, "colour_CIELAB": {"L*": 75, "a*": 3, "b*": 0, "C*": 3}, "sunlight_absorbed_by_an_opaque_piece_percent": 48, "daylight_through_a_10_nm_film_percent": 23, "width_of_hyperbolic_range_eV": 0.0, "absorption_of_a_small_sphere_in_water_um2_per_um3": {"400 to 700 nm": 11, "700 to 1350 nm": 3.7}, "mean_interband_ε2_from_800_to_2500_nm": 26}, "structure": {"cell": {"a": 7.021, "c": 3.997}, "sites": [["Zr", "3f", 0.3693, 0, 0], ["Co", "1a", 0, 0, 0], ["Al", "3g", 0.7763, 0, 0.5], ["Sn", "2d", "1/3", "2/3", 0.5]], "relaxed_in": "r²SCAN", "starting_structure": "a calculated one from the Alexandria database"}, "ground_state": {"method": "r²SCAN", "program": "dft", "energy_above_hull_meV_per_atom": 78, "magnetic_order": "ferromagnetic"}, "notes_on_the_results": {"notes": ["The free electrons' plasma energy is 2.63 eV (2.7 across c and 2.5 along c). The mean ε₁ first rises through zero at 0.30 eV, but with an ε₂ of 62 that is too damped to count as a plasmon. The lowest zero that is sharp, or has little loss, is the plasmon at 16.08 eV.", "Up to 8 eV, the mean ε₂ of the transitions between bands has local peaks of 55 at 0.4 eV and 29 at 1.6 eV. It is already over 1 at 0.3 eV, the lowest energy that is looked at, so no onset is given. A clear window, in which it stays under 1 just above the plasmon, is looked for only where the plasmon lies under 5 eV.", "The absorption of a small sphere of it in water has no strong, clear peak between 0.5 and 5 eV, but rises to 41 μm² per μm³ by 5 eV. The sphere's plasmon needs ε₁ near −3.5 and a small ε₂.", "From 3.97 eV to 4.20 eV, ε₁ is negative for one polarisation and positive for another, and that is the widest of several such stretches. But to count as hyperbolic it has to be larger in size than ε₂ in both, and no such range is 0.05 eV wide. Within that stretch it comes nearest at 4.07 eV, where ε is 1.5 + 17i across c and −1.6 + 17i along c."]}, "run_times": {"this_property": ["r²SCAN single point with independent-particle optics (9 atoms, 624 k-points, 116 bands, k·p interpolation between the k-points, spin-polarised): 6.7 min on 4 vCPUs (Intel Xeon)."]}}